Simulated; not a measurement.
{"formula": "K3Bi3TiS8", "space_group": "R-3m", "property": "orbital make-up of the electronic states", "method": {"name": "r²SCAN+rVV10, with Löwdin's projections of the states", "program": "our DFT code", "known_error": "In our tests on 61 crystals, our DFT code and VASP agreed within 0.05 eV on a centre and 1 point on a share nine times in ten, but another choice of orbitals often changes a share by 10 to 60% of itself, and typically moves a centre by 0.1 eV, or by 0.3 for an early metal's d and 0.7 for a metal's p."}, "notes": ["Our DFT code projects the states on free atoms' orbitals, made orthogonal by Löwdin's method, and our own script averages over energy, so counts and shares are approximate.", "A shell's centre is the mean energy of the middle 80% of its filled states, over all its element's atoms, and its marks are the means around their 10% and 90% points. Its count includes its share of the bonds, so a formally empty shell has one too.", "Energies are from the valence-band top, and states are counted down to −17 eV. A shell may have gaps between its marks, so its centre is a mean and needn't be a level. Weight in a distant band can pull a mark far out, and the centre too.", "The shares of the highest filled and the lowest empty state are means over any states that are degenerate with them. Those within 0.3 eV can differ, since a flatter band nearby can outweigh that state.", "The rest of the states lies in shells that aren't named, such as most elements' outer s, or in no orbital, as between the atoms. Most metals' empty p shells aren't projected on, so their neighbours' counts and shares take in part of that weight.", "These states are calculated without spin–orbit coupling, which would split Bi 6p.", "The remaining notes are on the crystal's structure and ground state.", "With spin–orbit coupling a gap in r²SCAN+rVV10 is usually too narrow, so it needn't be nearer the real one than the gap without."], "caution": "The crystal's structure or ground state is in some doubt; see the notes after the results.", "structure": {"cell": {"a": 7.935, "c": 22.338}, "sites": [["K", "9d", 0.5, 0, 0.5], ["Bi", "9e", 0.5, 0, 0], ["Ti", "3a", 0, 0, 0], ["S", "6c", 0, 0, 0.261], ["S", "18h", 0.1488, 0.8512, 0.0637]], "relaxed_in": "r²SCAN+rVV10", "starting_structure": "a calculated one from the Alexandria database"}, "values": {"filled_shells": {"K 3p": {"electrons_per_atom": 6.0, "centre_eV": -13.3, "lower_mark_eV": -13.5, "upper_mark_eV": -12.9}, "Bi 6s": {"electrons_per_atom": 2.0, "centre_eV": -9.76, "lower_mark_eV": -13.4, "upper_mark_eV": -2.5}, "Bi 6p": {"electrons_per_atom": 2.1, "centre_eV": null, "lower_mark_eV": null, "upper_mark_eV": -2.1}, "Ti 3d": {"electrons_per_atom": 2.5, "centre_eV": -2.41, "lower_mark_eV": null, "upper_mark_eV": -0.8}, "S 3p": {"electrons_per_atom": 4.8, "centre_eV": -2.09, "lower_mark_eV": -4.1, "upper_mark_eV": -0.7}}, "shares_within_0.3_eV_of_the_valence_band_top_percent": {"S 3p": 81, "Bi 6s": 12, "Ti 3d": 3, "Bi 6p": 1, "the rest": 2}, "shares_within_0.3_eV_of_the_conduction_band_bottom_percent": {"Ti 3d": 81, "S 3p": 8, "Bi 6p": 7, "Bi 6s": 1, "the rest": 3}, "shares_of_the_highest_filled_state_percent": {"S 3p": 83, "Bi 6s": 13, "Bi 6p": 1, "Ti 3d": 1, "the rest": 2}, "shares_of_the_lowest_empty_state_percent": {"Ti 3d": 85, "Bi 6p": 8, "S 3p": 3, "the rest": 4}}, "ground_state": {"method": "r²SCAN+rVV10", "program": "our DFT code", "energy_above_hull_meV_per_atom": 24, "magnetic_order": "none"}, "notes_on_the_results": {"notes": ["Part of Bi 6p lies far down, among the s bands, which pull its lower mark down to −12.2 eV, and can pull its centre too, which comes out at −4.41 eV, so neither is given as a value.", "Part of Ti 3d lies far down, among the s bands, which pull its lower mark down to −6.9 eV, so that isn't given as a value.", "The highest energy at which K 3p holds most of the states is −12.97 eV, with no empty range between that and the next filled states.", "The remaining notes are on the crystal's structure and ground state.", "Spin–orbit coupling narrows the gap in r²SCAN+rVV10 little, if at all. In our tests on such compounds of Pb, Bi or Po, that gap was typically 20 to 30% narrower than HSE06's, which may itself be too wide."]}, "run_times": {"this_property": ["Our DFT code, r²SCAN+rVV10 single point with density of states (15 atoms, 4×4×4 k-mesh, 9×9×9 k-mesh for the density of states): 47 s on 16 vCPUs (Intel Xeon)."]}}